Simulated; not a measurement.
{"formula": "YWN3", "space_group": "C2/c", "property": "surface energy and band edges", "of": {"face": "(1 1 0)", "termination": "N (out of WN), with W (out of WN) at 1.70 Å and 2 N at 1.87 Å beneath it as cut"}, "method": {"name": "r²SCAN on a slab", "program": "dft"}, "notes": ["The cut isn't flat, but goes round some atoms.", "The cut breaks 13.8 Y–N (2.28 to 2.52 Å) bonds per nm², for the two new faces together.", "The slab is bare and stoichiometric. A learned potential (PET-OMat) chose its cut and starting positions, from which r²SCAN relaxed it, with its middle held.", "The values leave out spin–orbit coupling.", "The remaining notes are on the crystal's structure and ground state.", "The gap in r²SCAN is typically 20 to 30% too narrow, by our tests."], "caution": "Some of these results are doubtful; see the notes after them.", "values": {"surface_energy_J_per_m2": null, "ionisation_energy_eV": null, "electron_affinity_eV": null}, "structure": {"cell": {"a": 10.997, "b": 9.484, "c": 6.237, "beta": 111.24}, "sites": [["Y", "4e", 0, 0.0893, 0.25], ["Y", "4e", 0, 0.7059, 0.25], ["W", "8f", 0.2091, 0.4093, 0.2321], ["N", "8f", 0.1112, 0.1097, 0.6535], ["N", "8f", 0.133, 0.2417, 0.154], ["N", "8f", 0.143, 0.5011, 0.4436]], "relaxed_in": "r²SCAN", "starting_structure": "a calculated one from the Materials Project", "slab": {"atoms": 40, "thickness_A": 13.9, "surface_cell": {"a": 6.24, "b": 7.26, "gamma": 74.1}}}, "ground_state": {"method": "r²SCAN", "program": "dft", "energy_above_hull_meV_per_atom": 14, "magnetic_order": "none"}, "notes_on_the_results": {"notes": ["More than 3.5 Å below the face, neighbouring atoms move 0.7 Å against each other as the slab relaxes, so it may no longer be a piece of this crystal. So its figures are unreliable, and none is given as a value.", "The remaining notes are on the crystal's structure and ground state.", "The crystal lies 14 meV per atom above another structure of this formula, one from our own calculations in space group Pnma."], "on_the_method": {"known_error": "None applies, since it gives no value."}}, "run_times": {"this_property": ["The learned potential PET-OMat, first guess at the structure, which DFT may not use (20 atoms): 9 s on 4 vCPUs (Intel Xeon).", "The learned potential PET-OMat, screening and relaxations of candidate slabs, 3 runs (at most 128 atoms): from 3.5 min (1 face) to 19 min (15 faces) on 16 vCPUs (AMD EPYC), summing to 27 min.", "r²SCAN relaxation in a fixed cell, 2 runs (40 atoms, 9 k-points, cell with vacuum): 44 s (6 steps) and 71 s (7 steps) on 4 vCPUs (Intel Xeon 6975P-C).", "r²SCAN relaxation in a fixed cell, 6 runs (cell with vacuum): from 18 s (40 atoms, 6 k-points, 7 steps) to 47 s (60 atoms, 9 k-points, 8 steps) on 16 vCPUs, summing to 3.3 min.", "r²SCAN single point, 7 runs: from 10 s (20 atoms, 45 k-points) to 43 s (40 atoms, 12 k-points, cell with vacuum) on 4 vCPUs, summing to 2.8 min.", "r²SCAN single point, 8 runs: from 9 s (20 atoms, 112 k-points) to 30 s (60 atoms, 16 k-points, cell with vacuum) on 16 vCPUs, summing to 2.3 min.", "r²SCAN single point with band energies, 3 runs (60 atoms, bands at 20 k-points, cell with vacuum): from 33 s (9 k-points) to 41 s (16 k-points) on 16 vCPUs, summing to 1.9 min.", "r²SCAN single point with band energies, 2 runs (20 atoms, bands at 1 k-point): 7 s (30 k-points) and 9 s (36 k-points) on 4 vCPUs (AMD EPYC).", "HSE06 single point with band energies (20 atoms, 36 k-points, bands at 7 k-points): 39 s on 16 vCPUs (AMD EPYC).", "HSE06 single point, 3 runs (40 atoms, cell with vacuum): from 5.5 min (6 k-points) to 7.7 min (4 k-points) on 16 vCPUs (AMD EPYC), summing to 20 min.", "Together these used 15 vCPU-hours.", "These runs were for 5 cuts of its faces together."]}}